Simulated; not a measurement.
{"formula": "Ba6AuO2", "space_group": "C2/c", "property": "Bader charges", "method": {"name": "r²SCAN+rVV10, with Bader's analysis of the density", "program": "our DFT code", "known_error": "In our tests on over 100 crystals, our DFT code's and VASP's mean charges of an element differed by 0.01 e in the median, and by about 0.3 e at most, in perchlorates, where our DFT code's match a calculation with all the electrons."}, "notes": ["Sites are numbered by element in the order of the structure's list, and are given only where an element's atoms differ by 0.05 e or more.", "A Bader charge is not an oxidation state: in a salt it's usually smaller, and in an alloy it also counts how the atoms share the space.", "Our own script averages the atoms' charges, and gives any maximum of the density on a bond between two like atoms of a non-metal or metalloid to those atoms.", "Electrons between the atoms, as in an electride, count as an atom's unless the density has a maximum there.", "The values leave out spin–orbit coupling.", "The remaining notes are on the crystal's structure and ground state.", "r²SCAN+rVV10 can give a metal moments that are too large, or that the real one lacks, and can choose the wrong order."], "caution": "The crystal's structure or ground state is in some doubt; see the notes after the results.", "structure": {"cell": {"a": 15.167, "b": 13.762, "c": 7.791, "beta": 103.78}, "sites": [["Ba", "8f", 0.1261, 0.2256, 0.126], ["Ba", "8f", 0.1281, 0.4166, 0.6456], ["Ba", "8f", 0.1516, 0.0609, 0.5737], ["Au", "4e", 0, 0.3987, 0.25], ["O", "8f", 0.2021, 0.0798, 0.2844]], "relaxed_in": "r²SCAN+rVV10", "starting_structure": "a calculated one from the Alexandria database"}, "values": {"mean_charges_e": {"Ba": 0.81, "Au": -1.85, "O": -1.5}, "charges_of_unlike_sites_e": {"Ba1": 0.64, "Ba2": 0.92, "Ba3": 0.87}, "mean_basin_volumes_Å3": {"Ba": 49.7, "Au": 56.1, "O": 20.2}}, "ground_state": {"method": "r²SCAN+rVV10", "program": "our DFT code", "energy_above_hull_meV_per_atom": 55, "magnetic_order": "ferromagnetic", "kind_of_order_is_decided_in_this_method": false}, "notes_on_the_results": {"notes": ["The remaining notes are on the crystal's structure and ground state.", "The magnetic order is undecided, since a rougher run with opposed spins, which are slight within the atomic spheres, ended near or below parallel spins and wasn't followed up."]}, "run_times": {"this_property": ["Our DFT code, r²SCAN+rVV10 single point with Bader charges (18 atoms, 147 k-points, spin-polarised): 3.5 min on 16 vCPUs (AMD EPYC)."]}}